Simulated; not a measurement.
{"fragment": "CH2C(OH)CHCO", "formula": "C4H4O2", "face": "Ru(0001)", "about": "Part of a network of reactions for the thermal atomic layer deposition of Ru on itself. The slab was cut from the crystal at rev-vdW-DF2's lattice (a = 2.711, c = 4.276 Å), and is 6.4 Å thick, with its lowest 50% of atoms held. In rev-vdW-DF2's tests of this slab with Cl, CO and an adatom, a finer k-mesh than the energies' moved an energy of adsorption by up to 0.01 eV (0.5%), a wider cell (where the site was the same) by 0.01 eV (0.6%), and more held layers by 0.07 eV (3.3%), where the percentages are of those energies' mean size.", "method": "Plane-wave PAW DFT. rev-vdW-DF2 made the structures and vibrations, from starts that learned potentials proposed, and r²SCAN+rVV10, optB88-vdW and RPBE are single points on those structures. optB88-vdW is close kin to rev-vdW-DF2, so their agreement shows little, and RPBE has no dispersion, so it binds large fragments too weakly. A star marks what is adsorbed. Each fragment is alone in its cell on a clean face, where a film that grows is crowded and rough. Energies are electronic, with no zero-point energy unless they say so. The slab is Ru64, with its lowest 32 atoms held, in a cell of 1.02 nm² by 22.5 Å, with a dipole correction. Its k-mesh is 2×2 shifted for structures and 3×3 shifted for energies, which are extrapolated from a Gaussian smearing of 0.2 eV. Each energy had a search for lower electronic states. rev-vdW-DF2's also tested for a magnet, and the other methods have spin only where it found one. Free molecules and solids were relaxed in rev-vdW-DF2 too, in cells and meshes of their own, and each method has one cutoff for them and the slab. Atoms count as bonded within 1.22 times the sum of their covalent radii plus 0.1 Å, and hollows of different stacking aren't told apart. Wavenumbers are with the slab held still, so by the reduced mass the stretch of a bond to one of its atoms is too low, by up to about half where that atom is much the lighter.", "search": "The learned potential PET-MAD relaxed 64 starts, which were made by docking it at random sites. It then tried 32 changes to the lowest. Another learned potential relaxed 96 more starts. DFT relaxed 5 of the proposed structures.", "known_errors": ["Against 9 binding energies of H, O and small molecules on Ru, Rh and Ir, derived from measurements, the mean absolute error was 0.33 eV (29% of the mean size) in rev-vdW-DF2, 0.49 (43%) in r²SCAN+rVV10, 0.33 (29%) in optB88-vdW and 0.29 (25%) in RPBE. In rev-vdW-DF2, all of them were too strong. RPBE's error is mostly that of NH₃ and two alkanes, which it binds too weakly or not at all. In rev-vdW-DF2, 7 differences between them of over 0.2 eV (0.61 on average) were 25% off, and 100% had the right sign. So rev-vdW-DF2 missed our pass mark (0.2 eV and 25%, with differences under 50% off and 85% right in sign). Trends between faces are barely tested. No measured case had a halogen, a precursor or a large ligand, or was on Mo or a compound.", "A random 75 early fragments were searched again, about three times as hard and from another seed. In rev-vdW-DF2 that found a state over 0.1 eV lower (3% of a mean formation energy) in 6 of them, by at most 0.8 eV. The larger ones among them had had about 50 to 65 starts on PET-MAD, where later ones have 112."], "adsorption_energy_eV": {"reaction": "CH2C(OH)CHCO(g) → CH2C(OH)CHCO*", "rev-vdW-DF2": -3.54, "r²SCAN+rVV10": -4.0, "optB88-vdW": -3.37, "RPBE": -1.74, "range": "2.26 eV, 71% of their mean size (0.63 eV without RPBE)", "signs": "agree"}, "formation_energy_eV": {"reaction": "4 CH4(g) + 2 H2O(g) → CH2C(OH)CHCO* + 8 H2(g)", "rev-vdW-DF2": 3.49, "r²SCAN+rVV10": 3.82, "optB88-vdW": 3.53, "RPBE": 5.77, "range": "2.28 eV, 55% of their mean size (0.33 eV without RPBE)", "signs": "agree"}, "desorption": {"about": "Whole, by detailed balance with an ideal gas, assuming that every collision sticks with no barrier, on 15 sites a nm². It may react sooner. The adsorbate's atoms vibrate harmonically on a rigid slab, with imaginary modes and those under 50 cm⁻¹ raised to that, which understates the entropy of what is loosely bound.", "°C": [200, 300, 400], "rev-vdW-DF2_zero_point_change_on_adsorbing_eV": 0.03, "free_energy_of_adsorption_at_10_Pa_eV": {"rev-vdW-DF2": [-2.0, -1.68, -1.37], "r²SCAN+rVV10": [-2.47, -2.15, -1.83], "optB88-vdW": [-1.84, -1.52, -1.2], "RPBE": [-0.21, 0.11, 0.43]}, "log10_rate_constant_per_s": {"rev-vdW-DF2": [-17.4, -10.9, -6.4], "r²SCAN+rVV10": [-22.4, -15.0, -9.9], "optB88-vdW": [-15.6, -9.4, -5.1], "RPBE": [1.8, 4.9, 7.1], "range": [24.2, 19.9, 17.0], "range_without_RPBE": [6.8, 5.6, 4.8]}}, "in_rev-vdW-DF2": {"bonded": "C to 1 Ru (×3); O to 1 Ru (×2); C to 3 Ru", "bonds_to_the_slab_Å": {"C1–Ru(s)": [2.22], "C4–Ru(s)": [2.32], "O5–Ru(s)": [2.32], "C7–Ru(s)": [2.2], "C9–Ru(s)": [2.07, 2.32, 2.44], "O10–Ru(s)": [2.08]}, "own_bonds_Å": {"C1–C4": 1.41, "C4–O5": 1.42, "C4–C7": 1.46, "C7–C9": 1.44, "C9–O10": 1.31}, "bader_charge_e": -0.78, "bader_charges_e": {"C1": -0.12, "C4": 0.35, "O5": -1.05, "C7": -0.1, "C9": 0.42, "O10": -1.02}, "work_function_eV": {"clean": 5.3, "with_it": 4.7}, "d_band_centre_of_the_bonded_atoms_when_clean_eV": -1.46, "largest_move_of_a_slab_atom_Å": 0.1, "wavenumbers_cm-1": "105 132 173 212 236 334 354 390 406 459 496 526 536 578 695 782 832 874 949 1067 1107 1170 1221 1322 1391 1445 3014 3021 3100 3515", "poses_and_their_eV_above_it_on_the_structures_mesh": [["C to 1 Ru (×3); O to 1 Ru (×2); C to 3 Ru", 0.0], ["C to 1 Ru (×2); O to 1 Ru (×2); C to 3 Ru", 0.12], ["C to 1 Ru (×3); O to 1 Ru (×2); C to 3 Ru", 0.13], ["C to 2 Ru; H to 1 Ru; C to 1 Ru (×2); C to 3 Ru; O to 1 Ru", 0.23], ["C to 1 Ru (×2); C to 3 Ru; O to 1 Ru", 0.39]], "structure_Å": "C1 0.00 0.00 2.28; H2 0.05 -1.04 2.62; H3 0.81 0.64 2.63; C4 -1.28 0.57 2.12; O5 -1.46 1.96 2.27; H6 -0.61 2.38 2.50; C7 -2.58 -0.11 2.13; H8 -3.33 0.29 2.82; C9 -2.74 -1.45 1.64; O10 -3.80 -2.14 2.02; Ru(s) -0.27 0.12 0.08; Ru(s) -1.67 2.50 0.02; Ru(s) -3.04 0.15 0.00; Ru(s) -4.40 -2.25 0.03; Ru(s) -1.65 -2.23 0.06"}, "run_times": ["a search for a fragment's poses with the learned potential PET-MAD (74 atoms): 206 s on 16 vCPUs (AMD EPYC).", "relaxations with a learned potential, and not DFT (74 atoms): 23 s on one shared H100.", "rev-vdW-DF2 relaxation of a slab, 6 runs (64 to 74 atoms): 29 to 86 s each on 16 vCPUs (AMD EPYC).", "rev-vdW-DF2 single point on a slab, with a search for lower electronic states, 3 runs (64 to 74 atoms): 16 to 310 s each on 16 vCPUs (AMD EPYC).", "r²SCAN+rVV10 single point on a slab, with a search for lower electronic states, 2 runs (64 to 74 atoms): 128 to 130 s each on 16 vCPUs (AMD EPYC).", "optB88-vdW single point on a slab, with a search for lower electronic states, 2 runs (64 to 74 atoms): 32 to 44 s each on 16 vCPUs (AMD EPYC).", "RPBE single point on a slab, with a search for lower electronic states, 2 runs (64 to 74 atoms): 24 to 47 s each on 16 vCPUs (AMD EPYC).", "rev-vdW-DF2 force constants of an adsorbate by finite differences in the DFT code, 2 runs (74 atoms): 312 to 331 s each on 16 vCPUs (AMD EPYC)."]}